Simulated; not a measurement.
{"formula": "Bi2V3(PO4)6", "space_group": "P1", "property": "Bader charges", "method": {"name": "r²SCAN+U (U = 1 eV on V), with Bader's analysis of the density", "program": "our DFT code", "known_error": "In our tests on over 100 crystals, our DFT code's and VASP's mean charges of an element differed by 0.01 e in the median, and by about 0.3 e at most, in perchlorates, where our DFT code's match a calculation with all the electrons."}, "notes": ["Sites are numbered by element in the order of the structure's list, and are given only where an element's atoms differ by 0.05 e or more.", "A Bader charge is not an oxidation state: in a salt it's usually smaller, and in an alloy it also counts how the atoms share the space.", "Our own script averages the atoms' charges, and gives any maximum of the density on a bond between two like atoms of a non-metal or metalloid to those atoms.", "The values leave out spin–orbit coupling.", "The remaining notes are on the crystal's structure and ground state.", "In our tests on oxides, the gap in r²SCAN with a U missed measured ones by 0.5 eV on average, and was about as often too wide as too narrow.", "r²SCAN+U can choose the wrong magnetic order, or give one to a crystal that really has none.", "With a U, an order of the d orbitals can distort a crystal far more than it really does."], "caution": "The crystal's structure or ground state is in some doubt; see the notes after the results.", "values": {"mean_charges_e": {"Bi": 2.13, "V": 2.31, "P": 3.89, "O": -1.44}, "charges_of_unlike_sites_e": {"V1": 2.1, "V2": 2.35, "V3": 2.48, "O1": -1.5, "O2": -1.47, "O3": -1.35, "O4": -1.48, "O5": -1.47, "O6": -1.45, "O7": -1.47, "O8": -1.49, "O9": -1.47, "O10": -1.45, "O11": -1.42, "O12": -1.46, "O13": -1.44, "O14": -1.46, "O15": -1.39, "O16": -1.48, "O17": -1.47, "O18": -1.36, "O19": -1.37, "O20": -1.37, "O21": -1.47, "O22": -1.37, "O23": -1.49, "O24": -1.39}, "mean_basin_volumes_Å3": {"Bi": 19.4, "V": 7.1, "P": 2.8, "O": 15.5}}, "structure": {"cell": {"a": 8.376, "b": 8.407, "c": 8.899, "alpha": 62.23, "beta": 62.16, "gamma": 60.17}, "sites": [["Bi", "1a", 0, 0, 0], ["Bi", "1a", 0.4805, 0.4729, 0.5691], ["V", "1a", 0.1564, 0.1446, 0.5477], ["V", "1a", 0.6448, 0.6329, 0.083], ["V", "1a", 0.842, 0.836, 0.4798], ["P", "1a", 0.0192, 0.4528, 0.7627], ["P", "1a", 0.2285, 0.9282, 0.2634], ["P", "1a", 0.4601, 0.7545, 0.769], ["P", "1a", 0.5787, 0.2228, 0.263], ["P", "1a", 0.7615, 0.0124, 0.7667], ["P", "1a", 0.9431, 0.5786, 0.2568], ["O", "1a", 0.022, 0.3955, 0.3912], ["O", "1a", 0.0807, 0.6579, 0.085], ["O", "1a", 0.094, 0.8073, 0.3446], ["O", "1a", 0.1003, 0.2488, 0.7469], ["O", "1a", 0.1845, 0.0125, 0.4028], ["O", "1a", 0.1862, 0.5078, 0.7264], ["O", "1a", 0.1911, 0.0642, 0.0879], ["O", "1a", 0.2547, 0.8933, 0.761], ["O", "1a", 0.3979, 0.1818, 0.4017], ["O", "1a", 0.4337, 0.7754, 0.2465], ["O", "1a", 0.4853, 0.7087, 0.9469], ["O", "1a", 0.5115, 0.5689, 0.7371], ["O", "1a", 0.5452, 0.4275, 0.248], ["O", "1a", 0.5777, 0.1778, 0.7273], ["O", "1a", 0.5898, 0.8678, 0.6217], ["O", "1a", 0.6499, 0.186, 0.0885], ["O", "1a", 0.716, 0.8652, 0.9472], ["O", "1a", 0.752, 0.0887, 0.3454], ["O", "1a", 0.7935, 0.5494, 0.2229], ["O", "1a", 0.8109, 0.748, 0.3424], ["O", "1a", 0.8699, 0.4629, 0.9437], ["O", "1a", 0.8754, 0.909, 0.6232], ["O", "1a", 0.9025, 0.0916, 0.7506], ["O", "1a", 0.9175, 0.5839, 0.6189]], "relaxed_in": "r²SCAN+U (U = 1 eV on V)", "starting_structure": "a calculated one from the Alexandria database"}, "ground_state": {"method": "r²SCAN+U", "program": "our DFT code", "energy_above_hull_meV_per_atom": 68, "magnetic_order": "ferromagnetic", "kind_of_order_is_decided_in_this_method": false}, "notes_on_the_results": {"notes": ["The remaining notes are on the crystal's structure and ground state.", "The crystal's relaxation began in space group R3 with 35 atoms in the primitive cell, and didn't keep that symmetry.", "The magnetic order is undecided, since the lowest states are too close to rank with confidence.", "The gap depends on the order: in r²SCAN+U and on the same k-points, another state, with opposed spins and no net moment, has a gap that is 0.06 eV wider."]}, "run_times": {"this_property": ["Our DFT code, r²SCAN+U single point with Bader charges (35 atoms, 144 k-points, spin-polarised): 6.2 min on 16 vCPUs (AMD EPYC)."]}}